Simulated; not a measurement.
{"formula": "Li2DySbS4", "space_group": "P2/m", "property": "effective masses", "method": {"name": "r²SCAN without spin–orbit coupling or phonons, as the bare bands' conductivity masses, averaged over each edge's carriers at 300 K", "program": "Our DFT code and BoltzTraP2 26.3.1", "known_error": "We have no test with 4f electrons in the core, and in our tests against HSE06 with spin–orbit coupling, r²SCAN's mean masses were 8% off for the electrons of 12 semiconductors and 13% off for the holes of nine, which were mostly too light."}, "notes": ["A carrier's mass is the harmonic mean over directions.", "The distance to the next band is the least at one k-point, among the states within 0.1 eV of the edge.", "Spin–orbit coupling on its heavy atoms can change the masses markedly.", "Real 4f levels, which are left out, can lie within the gap, and then take the place of a band edge.", "Coordinates of k are in the reciprocal axes of the conventional cell.", "The remaining notes are on the crystal's structure and ground state.", "Dy is calculated as trivalent, with its 4f electrons held in the core, so their moment and levels are left out. Its PAW file is pslibrary's, regenerated with an added f projector that was set by agreement with VASP.", "The gap in r²SCAN is typically 20 to 30% too narrow, by our tests.", "The ground state's values with spin–orbit coupling are our DFT code's without it, plus the changes that VASP finds in r²SCAN, since our DFT code can't add it with our PAW files that hold 4f electrons in the core."], "structure": {"cell": {"a": 6.588, "b": 3.891, "c": 6.791, "beta": 110.13}, "sites": [["Li", "1a", 0, 0, 0], ["Li", "1f", 0, 0.5, 0.5], ["Dy", "1e", 0.5, 0.5, 0], ["Sb", "1g", 0.5, 0, 0.5], ["S", "2m", 0.2504, 0, 0.7494], ["S", "2n", 0.2468, 0.5, 0.2462]], "relaxed_in": "r²SCAN", "starting_structure": "a calculated one from the Alexandria database"}, "values": {"electron_mass_mₑ": 0.45, "electron_masses_by_direction_mₑ": {"along b": 0.22, "along c": 0.51, "normal to the bc plane": 7.5}, "electron_density_of_states_mass_mₑ": 1.2, "effective_density_of_conduction_states_at_300_K_per_cm3": 3.5e+19, "conduction_bottom_at": "zone-boundary point k = (0.5, 0, 0)", "distance_to_the_next_conduction_band_eV": 0.13, "hole_mass_mₑ": 0.38, "hole_masses_by_direction_mₑ": {"at 13° from c": 0.18, "at 13° from the normal to the bc plane": 0.69, "along b": 1.0}, "hole_density_of_states_mass_mₑ": 0.48, "effective_density_of_valence_states_at_300_K_per_cm3": 8.4e+18, "valence_top_at": "zone-boundary point k = (0, 0.5, 0)", "distance_to_the_next_valence_band_eV": 1.52}, "ground_state": {"method": "r²SCAN", "program": "our DFT code", "energy_above_hull_meV_per_atom": 30, "magnetic_order_without_4f_moments": "none"}, "run_times": {"this_property": ["Our DFT code, r²SCAN single point with band energies (8 atoms, 54 k-points, bands at 100 k-points): 23 s on 4 vCPUs (Intel Xeon).", "Our DFT code, r²SCAN single point with band energies, 4 runs (8 atoms, 54 k-points): from 7 s (bands at 320 k-points) to 12 s (bands at 281 k-points) on 16 vCPUs (Intel Xeon), summing to 36 s.", "BoltzTraP2, band interpolation and Boltzmann transport (8 atoms, 3 bands, 601 irreducible k-points): 9 s on 4 vCPUs (AMD EPYC).", "Together these used 12 vCPU-minutes."]}}